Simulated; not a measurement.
{"formula": "PrSiP3", "space_group": "Pna2_1", "property": "band gap under pressure", "method": {"name": "r²SCAN, from cells of slightly less and more volume with the shape and atoms relaxed, at 0 K", "program": "our DFT code", "known_error": "In our tests of r²SCAN on nine mostly stiff crystals without moments, the gap's dE/d ln V was on average 1.0 eV from the measured one and its dE/dP 7 meV per GPa, though a soft crystal's error per GPa can be many times that; none of those tests used our PAW files with 4f in the core."}, "notes": ["With 4f held in the core, the band edges are those of the other electrons, and the real crystal may have a 4f level between them.", "The remaining notes are on the crystal's structure and ground state.", "Pr is calculated as trivalent, with its 4f electrons held in the core, so their moment and levels are left out. Its PAW file is pslibrary's, regenerated with an added f projector that was set by agreement with VASP."], "caution": "Some of these results are doubtful; see the notes after them.", "values": {"gap_slope_with_pressure_meV_per_GPa": -45.7, "gap_slope_with_log_volume_eV": 3.02, "least_direct_gap_slope_with_log_volume_eV": 0.46, "hydrostatic_bulk_modulus_GPa": 66.2}, "structure": {"cell": {"a": 5.904, "b": 25.523, "c": 5.738}, "sites": [["Pr", "4a", 0.025, 0.0984, 0], ["Pr", "4a", 0.026, 0.4098, 0.4993], ["Si", "4a", 0.055, 0.7062, 0.4213], ["Si", "4a", 0.1155, 0.2092, 0.4235], ["P", "4a", 0.0187, 0.1281, 0.5025], ["P", "4a", 0.0227, 0.7118, 0.032], ["P", "4a", 0.029, 0.3754, 0.0022], ["P", "4a", 0.0867, 0.2162, 0.0339], ["P", "4a", 0.1836, 0.9977, 0.2979], ["P", "4a", 0.1853, 0.9978, 0.6957]], "relaxed_in": "r²SCAN", "starting_structure": "a calculated one from the Materials Project"}, "ground_state": {"method": "r²SCAN", "program": "our DFT code", "energy_above_hull_meV_per_atom": 0, "band_gap_eV": 0.49, "magnetic_order_without_4f_moments": "none"}, "notes_on_the_results": {"notes": ["With 2% less and more volume (steps of 0.02 in ln V), and the shape and atoms relaxed, the pressure changes by +1.38 and −1.27 GPa, which is a bulk modulus of 66.2 GPa. Each 1% of volume changes a by 0.42%, b by 0.27% and c by 0.31%.", "The r²SCAN gap changes by −60 meV when squeezed and by +61 meV when stretched, so dE/d ln V is 3.02 eV and dE/dP is −45.7 meV per GPa.", "The least direct gap changes by −8 meV when squeezed and by +10 meV when stretched, so its dE/d ln V is 0.46 eV and its dE/dP is −6.9 meV per GPa.", "A slope of under 1 eV in the volume is within the method's error, so even its sign is unsure.", "The remaining notes are on the crystal's structure and ground state.", "In r²SCAN, a gap as narrow as this crystal's is often half the real one, or less."]}, "run_times": {"this_property": ["Our DFT code, r²SCAN relaxation in a fixed cell, 6 runs (40 atoms, 50 k-points): from 52 s (3 steps) to 1.8 min (7 steps) on 16 vCPUs (AMD EPYC), summing to 7.6 min.", "Our DFT code, r²SCAN single point with band energies, 3 runs (40 atoms, 30 k-points): from 37 s (bands at 36 k-points) to 44 s (bands at 35 k-points) on 16 vCPUs, summing to 2.0 min.", "Together these used 2.6 vCPU-hours."]}}